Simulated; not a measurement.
{"formula": "AlN", "space_group": "P6_3mc", "property": "refractive index and optical absorption", "method": {"name": "r²SCAN by independent particles, moved to HSE06's gap, without excitons, local fields, phonons or spin–orbit coupling", "program": "dft", "known_error": "In our tests on 54 crystals with direct gaps over 1.2 eV, it missed the refractive index measured below the gap by 3% on average, while Abbe numbers were about a quarter too high, and absorption near the edge was often only half the measured."}, "notes": ["The remaining notes are on the crystal's structure and ground state.", "The gap in r²SCAN is typically 20 to 30% too narrow, by our tests."], "caution": "The crystal's structure or ground state is in some doubt; see the notes after the results.", "values": {"refractive_index_at_long_wavelengths": 1.99, "electronic_permittivity": 3.97, "refractive_index_at_589_nm": 2.03, "refractive_index_at_589_nm_by_polarisation": {"across c": 2.01, "along c": 2.05}, "birefringence_at_long_wavelengths": 0.037, "birefringence_at_589_nm": 0.04, "abbe_number": 45, "onset_of_direct_absorption_at_1_per_μm_eV": 5.67, "onset_above_band_gap_eV": 0.07, "onset_of_direct_absorption_at_10_per_μm_eV": 6.51, "direct_absorption_at_589_nm_per_μm": 0, "efficiency_of_an_ideal_solar_cell_0.5_μm_thick_by_direct_absorption_percent": 0.0}, "measured": ["The measured electronic permittivity is 4.35, along c (quoted by Wang et al., arXiv:2506.09240, 2025).", "The measured electronic permittivity is 4.16, in the basal plane (quoted by Wang et al., arXiv:2506.09240, 2025).", "Measured: electronic permittivity 4.6.", "Measured: refractive index 2.15 (wurtzite, 300 K, infrared).", "Measured: refractive index 2.11 (hexagonal, at 589 nm, in the basal plane).", "Measured: refractive index 2.216 (at 500 nm, along c, 298 K).", "Measured: refractive index 2.2.", "Measured: refractive index 2.2 (at 400 nm, in the basal plane, 300 K).", "Measured: refractive index 2.2 (hexagonal, single crystal, at 589 nm, along c).", "Measured: refractive index 2.11 (at 1550 nm, 300 K)."], "structure": {"cell": {"a": 3.107, "c": 4.978}, "sites": [["Al", "2b", "1/3", "2/3", 0], ["N", "2b", "1/3", "2/3", 0.3816]], "relaxed_in": "r²SCAN", "starting_structure": "a measured one from the Crystallography Open Database"}, "ground_state": {"method": "r²SCAN", "program": "dft", "energy_above_hull_meV_per_atom": 0, "magnetic_order": "none"}, "notes_on_the_results": {"notes": ["Every transition is moved up by 0.72 eV, which makes the least direct gap 5.60 eV, as in HSE06. That is also its band gap.", "The transition across r²SCAN's least direct gap, at Γ, is allowed: its Kane energy 2|p|²/m is 4.7 eV, as a mean over polarisations (0.00 across c and 14 along c).", "Some polarisation reaches 1 per μm at 5.61 eV, and at 5.83 eV all of them do, a spread of 0.22 eV. By axis, it is first reached at 5.83 eV across c and 5.61 eV along c.", "Up to 13 eV, the mean ε₂, smoothed, has peaks of 7.7 at 9.0 eV and 6.2 at 12.4 eV.", "The onsets share the error of HSE06's gap. In our tests on crystals other than halides to which it gave 4 to 6 eV, HSE06 missed 14 measured band gaps by 0.4 eV on average, nearly always too narrow, and 28 edges of absorption by as much, either way.", "The remaining notes are on the crystal's structure and ground state.", "Only estimates put some other structures of this formula higher, so one may still be lower. They rest partly on a stored DFT result in the DFT code's r²SCAN, and partly on structures that a learned potential relaxed, and DFT didn't."]}, "run_times": {"this_property": ["HSE06 single point (4 atoms, 144 k-points): 6 s on 16 vCPUs (Intel Xeon).", "r²SCAN single point with independent-particle optics, 2 runs (4 atoms, 486 k-points): 8 s (1 k-point for the optics, 8 empty bands) and 38 s (11 empty bands) on 4 vCPUs (Intel Xeon).", "Together these used 4.7 vCPU-minutes."]}}